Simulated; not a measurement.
{"material": "HfO2 with Mg on 3.12% of the cation sites and compensating vacancies on 1.56% of the O sites, as a (111) film at 0% biaxial strain", "series": ["Fluorite oxides with 1 Mg on cation sites and 1 anion vacancy, in a cell of 32 formula units, as a (111) film at 0% strain: the host changes", "HfO2 with 1 X on cation sites and 1 anion vacancy, in a cell of 32 formula units, as a (111) film at 0% strain: the element X changes", "HfO2 with n Mg on cation sites and n anion vacancies, in a cell of 32 formula units, as a (111) film at 0% strain: the number n changes", "HfO2 with 1 Mg on cation sites and 1 anion vacancy, in a cell of 32 formula units, as a (111) film: the strain changes"], "method": "Plane-wave PAW DFT in our DFT code, with static nuclei, in a neutral periodic cell of 32 formula units, Hf31MgO63. Structures were searched with the learned potential PET-MAD, which also proposed the steps, and relaxed on r²SCAN+rVV10's forces at the k-point (¼, ¼, ¼). Values in r²SCAN, PBEsol and LDA are each relaxed again in that functional, on its own lattice, and HSE06's are single points on the r²SCAN+rVV10 structures. Energies, gaps and charges are taken on four k-points that include Γ, after a search for lower electronic states, which also tries spin in the main method, and in the others if the gap is narrow. A gap is between the last filled and the first empty level there, a defect's included. The smooth cutoff is centred at 570 eV, or 510 eV in HSE06. The film is a bulk cell with no surfaces, whose plane is held at this strain from the same composition's stress-free polar phase (positive is tensile). It can stretch and shear out of that plane. The polar phase's long axis is a, its polar and spacer layers alternate along b, and its polar axis is c. Space groups are those of the pure oxides. Each phase was tested for a plateau by relaxing its atoms further, towards 0.001 eV/Å, and then its cell if they moved, and any fall of over 0.5 meV per formula unit was kept. The cations are in one fixed quasi-random arrangement. Coordinations are Hoppe's effective ones, with their weighted bond lengths. PET-MAD tried each compensating vacancy or guest anion on each site in turn, separately in each stress-free phase. The search for the tetragonal phase leans against forms in which Hf and Zr lose their eighth bond, and of two searches for a sevenfold phase, one that keeps it whole is preferred to one that half collapses. Each rival phase is clamped to the same plane, in the lowest of the orientations that fit it best. The polar phase has the film's named orientation, and is listed again in its own lowest one, which is the fair match for its rivals. Lattices are in the first one's axes. The orientations that are tried follow the pure phase's shape and symmetry, so with dopants or vacancies an untried one can lie lower. The other methods keep the main one's orientations, which needn't be their lowest, as the functionals differ in how far they favour a denser one. A phase that wasn't found may last in an orientation that fits less well. Two cells' levels are lined up by the mean electrostatic potential at their O atoms. There is no vibrational, surface or interface energy.", "known_errors": ["The checks against measurements give mean differences, for r²SCAN+rVV10 unless another method is named. Our marks were set beforehand. A value's is in brackets, and changes between compositions or stresses have to be within 50% of their size, with 80% going the right way.", "The polar phase's lattice constants, against measured ones of HfO2 with Ce, Y or Zr and of ZrO2: 0.6% off on 16 values (mark 1%). This met our marks.", "The HSE06 gap, against a film of Hf0.5Zr0.5O2: 6% too high on 1 value (mark 10%). This met our marks.", "The tetragonal phase's energy over the monoclinic's at 0 K, against the heats of that change in hot HfO2 and ZrO2: 28% too high on 2 values (mark 30%); the change is 98% off. This missed our marks.", "Whether the dopants with which one lab found a high remanent polarisation (Y, La, Sr, Ba, Nd, Sm and Er) favour polar over monoclinic HfO2, at 6.25%, more than those with a low one (Al, Ga, In, Mg, Co and Ni): 42 of 42 pairs go the right way. This met our marks. The order within either group wasn't tested.", "Which way HfO2's phases move with more Y, Sr, Ba, Mg or Ce, against experiment: 5 of 6 go the right way. This met our marks. The wrong one is Mg's.", "Other dopants weren't checked, nor the effects of vacancies or strain.", "VASP's r²SCAN+rVV10 differs by 6% on 23 energies (of 36 meV per formula unit on average).", "In undoped crystals, on 33 energies (of 47 meV per formula unit on average), the differences from the RPA are 6% for r²SCAN+rVV10, 33% for r²SCAN, 13% for PBEsol, 35% for LDA and 50% for HSE06.", "A doped cell's stress-free phases are searched twice, the second time harder. So a lower form may remain.", "Another quasi-random arrangement of the dopants changed 84 energies between phases by 24% on average, and 28 meV per formula unit at most."], "doubts": ["Some of these results are doubtful; see the notes after them."], "energy_over_the_polar_phase_meV_per_formula_unit": {"monoclinic (P2₁/c)": {"r²SCAN+rVV10": 44.1, "r²SCAN": 23.7, "PBEsol": 34.2, "LDA": 55.6, "HSE06": 9.7, "methods_agree_on_the_sign": "yes"}, "antipolar orthorhombic (Pbca)": {"r²SCAN+rVV10": -15.1, "r²SCAN": -11.4, "PBEsol": -12.4, "LDA": -14.2, "HSE06": -10.5, "methods_agree_on_the_sign": "yes"}, "tetragonal (P4₂/nmc)": {"r²SCAN+rVV10": 51.7, "r²SCAN": 51.9, "PBEsol": 46.2, "LDA": 42.4, "HSE06": 48.4, "methods_agree_on_the_sign": "yes"}, "best-oriented polar": {"r²SCAN+rVV10": 0.0, "r²SCAN": 0.0, "PBEsol": 0.0, "LDA": 0.0, "HSE06": 0.0, "methods_agree_on_the_sign": "too close to tell"}}, "lowest_of_these": {"r²SCAN+rVV10": "antipolar", "r²SCAN": "antipolar", "PBEsol": "antipolar", "LDA": "antipolar", "HSE06": "antipolar"}, "changes": {"from": "HfO2 with Mg on 3.12% of the cation sites and compensating vacancies on 1.56% of the O sites, stress-free", "the monoclinic (P2₁/c) phase's energy over that of the polar phase in the film's named orientation, in meV per formula unit": {"r²SCAN+rVV10": 89.5, "r²SCAN": 85.7, "PBEsol": 94.6, "LDA": 105.1, "HSE06": 80.0, "methods_agree_on_the_sign": "yes"}, "the antipolar orthorhombic (Pbca) phase's energy over that of the polar phase in the film's named orientation, in meV per formula unit": {"r²SCAN+rVV10": 1.2, "r²SCAN": 1.4, "PBEsol": 1.1, "LDA": 1.0, "HSE06": -0.1, "methods_agree_on_the_sign": "too close to tell"}, "the tetragonal (P4₂/nmc) phase's energy over that of the polar phase in the film's named orientation, in meV per formula unit": {"r²SCAN+rVV10": -9.1, "PBEsol": -9.9, "LDA": -6.7, "HSE06": -8.5, "methods_agree_on_the_sign": "yes among these, but there is no value in r²SCAN", "note": "The other case's record lists a doubt on this."}, "the polar phase's gap, in eV": {"r²SCAN+rVV10": 0.0, "r²SCAN": 0.0, "PBEsol": 0.0, "LDA": 0.01, "HSE06": 0.0, "methods_agree_on_the_sign": "too close to tell"}, "the polar phase's last filled and first empty levels, in eV": {"HSE06": [0.0, 0.0]}}, "phases": {"polar orthorhombic (Pca2₁)": {"search": "PET-MAD relaxed 17 starts, of which 17 kept this phase, and r²SCAN+rVV10 refined 1.", "r²SCAN+rVV10": {"a_b_c_A": [5.225, 5.021, 5.052], "volume_per_cation_site_A3": 33.14, "by_element": {"Mg": {"coordination": 5.6, "bond_A": 2.105, "bader_charge_e": 1.77}, "Hf": {"coordination": 6.7, "bond_A": 2.128, "bader_charge_e": 2.73}, "O": {"coordination": 3.4, "bond_A": 2.127, "bader_charge_e": -1.37}}, "mean_anion_shifts_from_fluorite_A": {"tetragonal_along_a": 0.342, "polar_along_c": 0.274, "antipolar_along_c": 0.276}, "mean_stress_in_the_plane_GPa": 0.4, "rms_shift_from_the_pure_phase_A": 0.08}, "r²SCAN": {"a_b_c_A": [5.241, 5.033, 5.068]}, "PBEsol": {"a_b_c_A": [5.223, 5.022, 5.05]}, "LDA": {"a_b_c_A": [5.176, 4.982, 5.006]}, "gap_eV": {"r²SCAN+rVV10": 4.19, "r²SCAN": 4.28, "PBEsol": 3.77, "LDA": 3.73, "HSE06": 5.37}, "lowest_sites_found": [{"what": "anion vacancy", "bonded_sites": ["Hf", "Hf", "Mg"], "nearest_dopant_A": 2.0}]}, "monoclinic (P2₁/c)": {"search": "PET-MAD relaxed 18 starts, of which 18 kept this phase, and r²SCAN+rVV10 refined 2.", "r²SCAN+rVV10": {"a_b_c_A": [5.044, 5.158, 5.378], "angles_deg": [85.0, 88.4, 90.4], "volume_per_cation_site_A3": 34.83, "by_element": {"Mg": {"coordination": 5.2, "bond_A": 2.096, "bader_charge_e": 1.77}, "Hf": {"coordination": 6.2, "bond_A": 2.111, "bader_charge_e": 2.73}, "O": {"coordination": 3.2, "bond_A": 2.114, "bader_charge_e": -1.37}}, "mean_stress_in_the_plane_GPa": 2.9}, "r²SCAN": {"a_b_c_A": [5.056, 5.171, 5.4], "angles_deg": [85.0, 88.4, 90.5]}, "PBEsol": {"a_b_c_A": [5.047, 5.157, 5.379], "angles_deg": [85.0, 88.3, 90.4]}, "LDA": {"a_b_c_A": [5.007, 5.117, 5.323], "angles_deg": [85.1, 88.3, 90.3]}, "gap_eV": {"r²SCAN+rVV10": 4.43, "r²SCAN": 4.51, "PBEsol": 4.0, "LDA": 3.96, "HSE06": 5.61}, "last_filled_and_first_empty_levels'_shifts_from_the_polar_phase_eV": {"HSE06": [-0.08, 0.16]}, "lowest_sites_found": [{"what": "anion vacancy", "bonded_sites": ["Hf", "Hf", "Mg"], "nearest_dopant_A": 2.1}]}, "antipolar orthorhombic (Pbca)": {"search": "PET-MAD relaxed 22 starts, of which 22 kept this phase, and r²SCAN+rVV10 refined 3.", "r²SCAN+rVV10": {"a_b_c_A": [5.224, 5.002, 5.056], "angles_deg": [90.1, 90.0, 90.1], "volume_per_cation_site_A3": 33.03, "by_element": {"Mg": {"coordination": 5.9, "bond_A": 2.131, "bader_charge_e": 1.77}, "Hf": {"coordination": 6.8, "bond_A": 2.133, "bader_charge_e": 2.73}, "O": {"coordination": 3.4, "bond_A": 2.131, "bader_charge_e": -1.37}}, "mean_stress_in_the_plane_GPa": 1.6}, "r²SCAN": {"a_b_c_A": [5.237, 5.016, 5.071], "angles_deg": [90.1, 90.0, 90.2]}, "PBEsol": {"a_b_c_A": [5.223, 5.002, 5.054], "angles_deg": [90.1, 90.0, 90.1]}, "LDA": {"a_b_c_A": [5.179, 4.96, 5.01], "angles_deg": [90.2, 89.9, 90.1]}, "gap_eV": {"r²SCAN+rVV10": 4.29, "r²SCAN": 4.39, "PBEsol": 3.86, "LDA": 3.81, "HSE06": 5.46}, "last_filled_and_first_empty_levels'_shifts_from_the_polar_phase_eV": {"HSE06": [-0.09, 0.01]}, "lowest_sites_found": [{"what": "anion vacancy", "bonded_sites": ["Hf", "Hf", "Mg"], "nearest_dopant_A": 2.0}]}, "tetragonal (P4₂/nmc)": {"search": "PET-MAD relaxed 19 starts, of which 19 kept this phase, and r²SCAN+rVV10 refined 3.", "r²SCAN+rVV10": {"a_b_c_A": [5.088, 5.154, 5.047], "angles_deg": [88.5, 91.6, 90.0], "volume_per_cation_site_A3": 33.06, "by_element": {"Mg": {"coordination": 5.0, "bond_A": 2.063, "bader_charge_e": 1.77}, "Hf": {"coordination": 6.6, "bond_A": 2.13, "bader_charge_e": 2.73}, "O": {"coordination": 3.4, "bond_A": 2.131, "bader_charge_e": -1.37}}, "mean_stress_in_the_plane_GPa": 0.2, "rms_shift_from_the_pure_phase_A": 0.28, "share_of_Hf_and_Zr_with_eight_bonds_of_those_that_vacancies_allow": 0.41}, "r²SCAN": {"a_b_c_A": [5.102, 5.173, 5.061], "angles_deg": [88.5, 91.7, 89.9]}, "PBEsol": {"a_b_c_A": [5.089, 5.148, 5.045], "angles_deg": [88.6, 91.6, 90.0]}, "LDA": {"a_b_c_A": [5.044, 5.095, 5.001], "angles_deg": [88.7, 91.6, 90.1]}, "gap_eV": {"r²SCAN+rVV10": 4.84, "r²SCAN": 4.87, "PBEsol": 4.29, "LDA": 4.25, "HSE06": 6.02}, "last_filled_and_first_empty_levels'_shifts_from_the_polar_phase_eV": {"HSE06": [-0.09, 0.56]}, "lowest_sites_found": [{"what": "anion vacancy", "bonded_sites": ["Hf", "Hf", "Hf", "Mg"], "nearest_dopant_A": 2.0}]}, "non-polar orthorhombic (Pbcn)": {"search": "PET-MAD relaxed 2 starts, of which 0 kept this phase, and r²SCAN+rVV10 refined 1.", "not_found": "In r²SCAN+rVV10 it relaxed to a structure nearer to the monoclinic phase. It ended 0.18 Å rms from the pure monoclinic phase, with 0 atoms over 0.7 Å from its sites, and 35% of the way to the Pbcn phase. That end lies at +39.8 meV per formula unit from the polar phase."}, "best-oriented polar": {"search": "PET-MAD relaxed 22 starts, of which 22 kept this phase, and r²SCAN+rVV10 refined 3.", "r²SCAN+rVV10": {"a_b_c_A": [5.225, 5.021, 5.052], "volume_per_cation_site_A3": 33.14, "by_element": {"Mg": {"coordination": 5.6, "bond_A": 2.105, "bader_charge_e": 1.77}, "Hf": {"coordination": 6.7, "bond_A": 2.128, "bader_charge_e": 2.73}, "O": {"coordination": 3.4, "bond_A": 2.127, "bader_charge_e": -1.37}}, "mean_stress_in_the_plane_GPa": 0.4}, "r²SCAN": {"a_b_c_A": [5.241, 5.033, 5.068]}, "PBEsol": {"a_b_c_A": [5.223, 5.022, 5.05]}, "LDA": {"a_b_c_A": [5.176, 4.982, 5.006]}, "gap_eV": {"r²SCAN+rVV10": 4.19, "r²SCAN": 4.28, "PBEsol": 3.77, "LDA": 3.73, "HSE06": 5.37}, "last_filled_and_first_empty_levels'_shifts_from_the_polar_phase_eV": {"HSE06": [0.0, 0.0]}}}, "r²SCAN+rVV10_structure_of_the_polar_phase": {"cell_A": [[10.45, 0.012, -0.005], [0.004, 10.043, -0.005], [0.004, 0.012, 10.104]], "fractional_positions": {"Mg": "0.0294 0.0294 0.0142", "Hf": "0.0170 0.0084 0.4975; 0.9852 0.2395 0.2469; 0.9851 0.2388 0.7508; 0.0158 0.5119 0.0018; 0.0176 0.5043 0.4957; 0.9851 0.7440 0.2506; 0.9895 0.7332 0.7328; 0.2315 0.0095 0.2491; 0.2278 0.0086 0.7550; 0.2654 0.2409 0.9984; 0.2666 0.2391 0.5000; 0.2339 0.5097 0.2482; 0.2341 0.5063 0.7512; 0.2625 0.7473 0.9983; 0.2677 0.7426 0.4996; 0.5175 0.0104 0.9989; 0.5176 0.0093 0.4993; 0.4833 0.2406 0.2500; 0.4838 0.2388 0.7481; 0.5106 0.5050 0.0017; 0.5164 0.5080 0.5016; 0.4814 0.7419 0.2512; 0.4820 0.7424 0.7499; 0.7377 0.0118 0.2453; 0.7376 0.0101 0.7481; 0.7700 0.2386 0.9983; 0.7676 0.2404 0.4993; 0.7342 0.5046 0.2528; 0.7335 0.5074 0.7543; 0.7483 0.7361 0.0109; 0.7644 0.7411 0.5003", "O": "0.1371 0.1518 0.1292; 0.1177 0.1460 0.3764; 0.1325 0.1423 0.6245; 0.1237 0.1560 0.8736; 0.0648 0.4142 0.1806; 0.1851 0.4093 0.4289; 0.0672 0.4097 0.6790; 0.1852 0.4161 0.9346; 0.1313 0.6488 0.1232; 0.1179 0.6447 0.3740; 0.1341 0.6424 0.6214; 0.1110 0.6468 0.8718; 0.0668 0.9121 0.1903; 0.1859 0.9114 0.4327; 0.0644 0.9085 0.6780; 0.1660 0.9061 0.9271; 0.3850 0.1049 0.1235; 0.3680 0.1047 0.3744; 0.3833 0.1042 0.6244; 0.3685 0.1024 0.8748; 0.3183 0.3417 0.1803; 0.4352 0.3382 0.4329; 0.3169 0.3391 0.6810; 0.4340 0.3382 0.9280; 0.3810 0.6064 0.1255; 0.3670 0.6048 0.3755; 0.3836 0.6049 0.6257; 0.3624 0.6079 0.8757; 0.3175 0.8417 0.1787; 0.4346 0.8398 0.4306; 0.3147 0.8393 0.6822; 0.4327 0.8424 0.9301; 0.6334 0.1451 0.1232; 0.6190 0.1443 0.3730; 0.6333 0.1452 0.6235; 0.6182 0.1442 0.8739; 0.5657 0.4092 0.1819; 0.6839 0.4099 0.4319; 0.5679 0.4111 0.6838; 0.6858 0.4147 0.9346; 0.6275 0.6406 0.1304; 0.6161 0.6450 0.3777; 0.6349 0.6444 0.6289; 0.6097 0.6431 0.8793; 0.5716 0.9057 0.1748; 0.6854 0.9096 0.4273; 0.5682 0.9096 0.6795; 0.6943 0.9091 0.9288; 0.8833 0.1088 0.1231; 0.8688 0.1037 0.3733; 0.8837 0.1052 0.6222; 0.8681 0.1070 0.8713; 0.8171 0.3398 0.1800; 0.9334 0.3383 0.4286; 0.8154 0.3401 0.6800; 0.9305 0.3497 0.9245; 0.8787 0.6053 0.1243; 0.8660 0.6051 0.3753; 0.8839 0.5997 0.6240; 0.8667 0.6398 0.8771; 0.8211 0.8423 0.1710; 0.9343 0.8364 0.4335; 0.8209 0.8396 0.6825"}}, "notes_on_the_results": {"doubts": ["The cell that is listed as the monoclinic phase is strongly distorted, and lies 29% of the way to the tetragonal phase.", "The cell that is listed as tetragonal is so only on average. It has distorted with the cell's own period, and only 41% of the Hf and Zr that could have eight bonds keep them. An undistorted tetragonal phase would lie higher."]}, "run_times": ["one phase's search with PET-MAD, and its r²SCAN+rVV10 relaxations in our DFT code, 5 runs (95 atoms): 520 to 981 s each on 4 vCPUs (AMD EPYC).", "one phase's search with PET-MAD, and its r²SCAN+rVV10 relaxations in our DFT code, 5 runs (95 atoms): 533 to 1,106 s each on 8 vCPUs (AMD EPYC).", "tighter r²SCAN+rVV10 relaxations of the phases in our DFT code, 6 runs (95 atoms): 55 to 103 s each on 8 vCPUs (AMD EPYC, Intel Xeon).", "one phase's r²SCAN+rVV10 relaxations in our DFT code as a clamped film, with starts and steps from PET-MAD, 6 runs (95 atoms): 130 to 621 s each on 8 vCPUs (AMD EPYC, Intel Xeon).", "r²SCAN+rVV10 single points in our DFT code, with a search for lower electronic states and Bader charges (95 atoms): 2,213 s on 8 vCPUs (AMD EPYC).", "the phases, bands and saddle relaxed again in r²SCAN, in our DFT code, with steps from PET-MAD (95 atoms): 3,270 s on 8 vCPUs (Intel Xeon).", "tighter r²SCAN relaxations of the phases in our DFT code (95 atoms): 653 s on 8 vCPUs (Intel Xeon).", "r²SCAN single points in our DFT code, with a search for lower electronic states (95 atoms): 1,726 s on 8 vCPUs (Intel Xeon).", "the phases, bands and saddle relaxed again in PBEsol, in our DFT code, with steps from PET-MAD (95 atoms): 1,616 s on 8 vCPUs (AMD EPYC).", "tighter PBEsol relaxations of the phases in our DFT code (95 atoms): 397 s on 8 vCPUs (Intel Xeon).", "PBEsol single points in our DFT code, with a search for lower electronic states (95 atoms): 366 s on 8 vCPUs (Intel Xeon).", "the phases, bands and saddle relaxed again in LDA, in our DFT code, with steps from PET-MAD (95 atoms): 2,711 s on 8 vCPUs (Intel Xeon).", "tighter LDA relaxations of the phases in our DFT code (95 atoms): 262 s on 8 vCPUs (AMD EPYC).", "LDA single points in our DFT code, with a search for lower electronic states (95 atoms): 864 s on 8 vCPUs (Intel Xeon).", "HSE06 single points in our DFT code, with a search for lower electronic states (95 atoms): 5,588 s on 16 vCPUs (AMD EPYC).", "r²SCAN+rVV10 single points in our DFT code, with a search for lower electronic states (95 atoms): 479 s on 8 vCPUs (Intel Xeon).", "HSE06 single points in our DFT code, with a search for lower electronic states (95 atoms): 91 s on one H100."]}